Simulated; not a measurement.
{"formula": "K2VCl4F2", "space_group": "C2/m", "property": "band gap", "method": {"name": "HSE06, without phonons or spin–orbit coupling", "program": "dft", "known_error": "In our tests on 44 magnetic insulators of 3d metals, HSE06 missed the measured gap, mostly an edge of absorption, by 0.7 eV on average, and was usually too wide."}, "notes": ["Whether the gap is direct is judged in the zone of the magnetic cell, which is twice as large as the crystal's primitive cell and folds its bands.", "Excitations within a partly filled d shell can absorb light far below this gap.", "The remaining notes are on the crystal's structure and ground state.", "r²SCAN+U+rVV10 can choose the wrong magnetic order, or give one to a crystal that really has none.", "A U can give moments to a compound with one d electron that really has none, as it does the metal SrVO₃, and VO₂, whose ions really pair."], "values": {"band_gap_eV": 3.02, "gap_type": "direct", "least_direct_gap_eV": 3.02, "sizes_of_the_largest_moments_within_atomic_spheres_μB": {"V": 0.75}}, "structure": {"cell": {"a": 10.839, "b": 6.927, "c": 6.856, "beta": 129.04}, "sites": [["K", "4i", 0.2509, 0, 0.7885], ["V", "2a", 0, 0, 0], ["Cl", "8j", 0.0263, 0.2401, 0.2664], ["F", "4i", 0.2084, 0, 0.1664]], "relaxed_in": "r²SCAN+U+rVV10 (U = 1 eV on V)", "starting_structure": "a calculated one, made by putting other elements into a structure from the Materials Project or the Crystallography Open Database and relaxing it with the learned potential PET-OMat"}, "ground_state": {"method": "r²SCAN+U+rVV10", "program": "dft", "energy_above_hull_meV_per_atom": 0, "band_gap_eV": 1.72, "magnetic_order": "antiferromagnetic"}, "run_times": {"this_property": ["HSE06 single point with band energies (18 atoms, 24 k-points, bands at 6 k-points, spin-polarised): 47 s on 16 vCPUs (Intel Xeon)."]}}